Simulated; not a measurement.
{"title": "P in place of Si, by its depth in Si(001)-2×1", "sort": "surface segregation", "process": "epitaxy on Si from the vapour, or its doping, pretreatment or contamination", "equation": "P (deep) + Si (shallow) → P (shallow) + Si (deep)", "surface": "Si(001)-2×1: rows of dimers, eight to a cell. It is clean.", "series": [{"series": "surface segregation, as the dopant changes (crystal: Si; face: (001)-2×1; cover: none)", "what_changes": "the dopant", "here": "P"}, {"series": "surface segregation, as the crystal changes (dopant: P; face: (001)-2×1; cover: none)", "what_changes": "the crystal", "here": "Si"}, {"series": "surface segregation, as the face changes (dopant: P; crystal: Si; cover: none)", "what_changes": "the face", "here": "(001)-2×1"}, {"series": "surface segregation, as the cover changes (dopant: P; crystal: Si; face: (001)-2×1)", "what_changes": "the cover", "here": "none"}, {"series": "surface segregation, as the strain changes (dopant: P; crystal: Si; face: (001)-2×1; cover: none)", "what_changes": "the strain", "here": "none"}, {"series": "surface segregation, as the top layers change (dopant: P; crystal: Si; face: (001)-2×1; cover: none)", "what_changes": "the top layers", "here": "the crystal's own"}], "method": {"slab": "The slab has 14 atomic layers, and was built at the bulk's r²SCAN+rVV10 lattice constants. Its lowest two layers are held, as is the underside's ending of H. The top's reconstruction and cover were chosen, and weren't tested against others. The dopant was relaxed from the lattice's sites. No other form, such as an interstitial, was searched for. For this record DFT relaxed all but the 64 held atoms of the slab's 256 (Si₂₂₃PH₃₂), in a periodic cell of 15.37 by 15.37 Å at 90° (2.36 nm²) that is 32.5 Å high.", "dft": "Plane-wave PAW DFT in our DFT code, with a cutoff of 510 eV (around which the plane waves fade out), the single k-point (0.25, 0.25), Gaussian smearing of 0.02 eV and a dipole correction. Structures were converged on r²SCAN+rVV10's own forces, to 0.03 eV/Å unless a doubt says otherwise, by our optimiser, in which a learned potential only chooses the next point. Each energy is then a single point with a search for lower electronic states, magnetic ones included. The values in HSE06-D3(BJ), rev-vdW-DF2 and RPBE are such single points on r²SCAN+rVV10's structures, and not those methods' own minima or saddles. RPBE has no dispersion term, so can put a state that dispersion binds, as it does a large adsorbed molecule, far too high.", "search": "Each slab was relaxed by DFT from the built lattice, with no search for rebuilt forms, so a lower form may exist.", "warnings": "The optimiser's points go through the program's interface for dynamics, which can warn of a trajectory's energy whenever the search jumps to an unrelated structure. A real change of electronic state at a given structure shows against its single point, and is then listed as a doubt."}, "known_errors": ["This sort of step missed our check against measurements. Against 6 measured segregation enthalpies on Si(001) and Ge(001), r²SCAN+rVV10 was off by 0.29 eV on average (53% of their mean size), and too low in 4. On the same structures the error was 0.30 eV (53%) in HSE06-D3(BJ), 0.26 eV (47%) in rev-vdW-DF2, 0.28 eV (51%) in RPBE. Of 9 differences over 0.3 eV between those cases, r²SCAN+rVV10 had the right sign in 8, and was off by 0.39 eV (72%) on average. The references are all one laboratory's, from growth that may not have reached equilibrium, and no compound was checked.", "On our structures, mostly of non-metals, VASP's single points repeated 133 of r²SCAN+rVV10's barriers to 0.008 eV on average (1% of their mean size), and 159 reaction energies to 0.012 eV (1%). A finer k-mesh moved such values by under 0.01 eV on average (under 1%), and by 0.17 eV at most.", "Segregation energies can depend more on the k-mesh than that average, where the dopant gives a carrier. A dopant can also give its carrier to the surface's own states, and its energy then needn't have levelled off by the deep reference's layer.", "Energies are electronic ones, extrapolated to no smearing, with no zero-point, thermal or entropy terms and no spin–orbit coupling. They hold for this slab and coverage, and the slab's size wasn't varied for this case."], "doubts": ["Some of these results are doubtful; see the notes after them."], "values": [{"quantity": "segregation energy to the top atomic layer", "definition": "The neutral slab's energy with the P atom there, less that with it in the ninth atomic layer, so it's negative where the shallower site is favoured. There is one P atom to 236 Å² of the face, so neither state is the dilute bulk's.", "eV": {"r²SCAN+rVV10": -1.13, "HSE06-D3(BJ)": -1.13, "rev-vdW-DF2": -0.92, "RPBE": -0.98}, "agreement": "The slab's 3 methods with dispersion agree on the sign, and span 0.21 eV, or 19% of r²SCAN+rVV10's value. RPBE, without dispersion, has the same sign as r²SCAN+rVV10."}, {"quantity": "segregation energy to the second atomic layer", "definition": "As for the value before, at this site.", "eV": {"r²SCAN+rVV10": -0.35, "HSE06-D3(BJ)": -0.39, "rev-vdW-DF2": -0.33, "RPBE": -0.34}, "agreement": "The slab's 3 methods with dispersion agree on the sign, and span 0.06 eV, or 17% of r²SCAN+rVV10's value. RPBE, without dispersion, has the same sign as r²SCAN+rVV10."}, {"quantity": "segregation energy to the third atomic layer (between the dimer rows)", "definition": "As for the value before, at this site.", "eV": {"r²SCAN+rVV10": 0.01, "HSE06-D3(BJ)": 0.01, "rev-vdW-DF2": -0.01, "RPBE": -0.02}, "agreement": "The slab's 3 methods with dispersion lie on both sides of zero, and span 0.02 eV."}, {"quantity": "segregation energy to the third atomic layer (under a dimer row)", "definition": "As for the value before, at this site.", "eV": {"r²SCAN+rVV10": -0.49, "HSE06-D3(BJ)": -0.52, "rev-vdW-DF2": -0.44, "RPBE": -0.44}, "agreement": "The slab's 3 methods with dispersion agree on the sign, and span 0.08 eV, or 16% of r²SCAN+rVV10's value. RPBE, without dispersion, has the same sign as r²SCAN+rVV10."}, {"quantity": "segregation energy to the fourth atomic layer (between the dimer rows)", "definition": "As for the value before, at this site.", "eV": {"r²SCAN+rVV10": -0.05, "HSE06-D3(BJ)": -0.05, "rev-vdW-DF2": -0.06, "RPBE": -0.06}, "agreement": "The slab's 3 methods with dispersion agree on the sign, and span 0.01 eV. RPBE, without dispersion, has the same sign as r²SCAN+rVV10."}, {"quantity": "segregation energy to the fourth atomic layer (under a dimer row)", "definition": "As for the value before, at this site.", "eV": {"r²SCAN+rVV10": -0.52, "HSE06-D3(BJ)": -0.56, "rev-vdW-DF2": -0.46, "RPBE": -0.46}, "agreement": "The slab's 3 methods with dispersion agree on the sign, and span 0.10 eV, or 19% of r²SCAN+rVV10's value. RPBE, without dispersion, has the same sign as r²SCAN+rVV10."}, {"quantity": "segregation energy to the sixth atomic layer", "definition": "As for the value before, at this site.", "eV": {"r²SCAN+rVV10": -0.13, "HSE06-D3(BJ)": -0.14, "rev-vdW-DF2": -0.12, "RPBE": -0.12}, "agreement": "The slab's 3 methods with dispersion agree on the sign, and span 0.02 eV, or 15% of r²SCAN+rVV10's value. RPBE, without dispersion, has the same sign as r²SCAN+rVV10."}], "notes": ["HSE06-D3(BJ)'s values are less sure, since the program warned of the state “P in the top atomic layer”, the state “P in the second atomic layer”, the state “P in the third atomic layer (between the dimer rows)”, the state “P in the third atomic layer (under a dimer row)”, the state “P in the fourth atomic layer (between the dimer rows)”, the state “P in the fourth atomic layer (under a dimer row)”, the state “P in the sixth atomic layer” and the state “P in the ninth atomic layer” (dispersion reference change, gap may close)."], "states": {"about": "All of these are r²SCAN+rVV10's, unless a key names another method. An atom's number is its place in the cell, and a bonded neighbour is any atom within about 1.3 times the sum of the covalent radii, which at a saddle can be a mere contact. Bader's charges are left out where their basins were doubtful, and on a slab with covalent bonds between like atoms, where their signs can mislead. Löwdin's are on another scale, and are too positive by the electrons that their orbitals miss, as their mean shows. Atoms' moments are Hirshfeld's. A slab's gap and edges are those of the whole thin slab at its k-points, surface states and underside included, so they aren't the material's own. Those points omit Γ, so they can overstate even the slab's gap, and serve only to compare states. The dipole is the whole cell's, and is positive where its positive end is on top.", "each": [{"state": "P in the top atomic layer", "formula": "Si₂₂₃PH₃₂", "forms_relaxed_by_dft": 2, "bonded_neighbours_Å": {"P11": "Si12 2.29, Si23 2.32, Si27 2.32"}, "loewdin_charges_e": {"P11": -0.16, "mean of all atoms": 0.04}, "moments_muB": {"cell": 1.0, "Si12": 0.55}, "gap_eV": {"r²SCAN+rVV10": 0.57, "HSE06-D3(BJ)": 0.94}, "band_edges_from_the_vacuum_eV": {"r²SCAN+rVV10": {"highest_filled": -5.3, "lowest_empty": -4.73}, "HSE06-D3(BJ)": {"highest_filled": -5.46, "lowest_empty": -4.53}}, "dipole_e_Å": -0.33, "positions_Å": "P11 8.28 7.69 24.54; Si12 10.57 7.69 24.38; Si23 7.85 5.79 23.28; Si27 7.85 9.58 23.28"}, {"state": "P in the second atomic layer", "formula": "Si₂₂₃PH₃₂", "forms_relaxed_by_dft": 4, "bonded_neighbours_Å": {"P23": "Si11 2.28, Si39 2.31, Si38 2.36, Si7 2.39"}, "loewdin_charges_e": {"P23": 0.03, "mean of all atoms": 0.04}, "moments_muB": {"cell": 1.0, "Si8": 0.21, "Si11": 0.15, "Si3": 0.11}, "gap_eV": {"r²SCAN+rVV10": 0.24, "HSE06-D3(BJ)": 0.39}, "band_edges_from_the_vacuum_eV": {"r²SCAN+rVV10": {"highest_filled": -4.99, "lowest_empty": -4.75}, "HSE06-D3(BJ)": {"highest_filled": -4.94, "lowest_empty": -4.55}}, "dipole_e_Å": -0.37, "positions_Å": "Si7 8.29 3.94 24.71; Si11 8.68 7.72 23.91; P23 7.85 5.73 23.18; Si38 5.79 5.78 22.03; Si39 9.64 5.74 21.72"}, {"state": "P in the third atomic layer (between the dimer rows)", "formula": "Si₂₂₃PH₃₂", "forms_relaxed_by_dft": 2, "bonded_neighbours_Å": {"P38": "Si54 2.36, Si58 2.36, Si22 2.37, Si23 2.37"}, "loewdin_charges_e": {"P38": 0.04, "mean of all atoms": 0.04}, "moments_muB": {"cell": 1.0}, "gap_eV": {"r²SCAN+rVV10": 0.14, "HSE06-D3(BJ)": 0.18}, "band_edges_from_the_vacuum_eV": {"r²SCAN+rVV10": {"highest_filled": -4.91, "lowest_empty": -4.77}, "HSE06-D3(BJ)": {"highest_filled": -4.79, "lowest_empty": -4.62}}, "dipole_e_Å": -0.44, "positions_Å": "Si22 3.73 5.87 23.24; Si23 7.80 5.66 23.24; P38 5.77 5.77 22.03; Si54 5.74 3.84 20.66; Si58 5.79 7.69 20.66"}, {"state": "P in the third atomic layer (under a dimer row)", "formula": "Si₂₂₃PH₃₂", "forms_relaxed_by_dft": 2, "bonded_neighbours_Å": {"P39": "Si55 2.29, Si59 2.29, Si23 2.33, Si24 2.33"}, "loewdin_charges_e": {"P39": 0.05, "mean of all atoms": 0.04}, "moments_muB": {"cell": 1.0, "Si8": 0.15, "Si11": 0.15, "Si16": 0.13, "Si3": 0.13}, "gap_eV": {"r²SCAN+rVV10": 0.22, "HSE06-D3(BJ)": 0.35}, "band_edges_from_the_vacuum_eV": {"r²SCAN+rVV10": {"highest_filled": -4.96, "lowest_empty": -4.74}, "HSE06-D3(BJ)": {"highest_filled": -4.9, "lowest_empty": -4.55}}, "dipole_e_Å": -0.41, "positions_Å": "Si23 7.86 5.69 23.21; Si24 11.36 5.84 23.21; P39 9.61 5.77 21.67; Si55 9.60 3.84 20.43; Si59 9.62 7.69 20.43"}, {"state": "P in the fourth atomic layer (between the dimer rows)", "formula": "Si₂₂₃PH₃₂", "forms_relaxed_by_dft": 2, "bonded_neighbours_Å": {"P58": "Si75 2.36, Si74 2.37, Si38 2.37, Si42 2.37"}, "loewdin_charges_e": {"P58": 0.03, "mean of all atoms": 0.04}, "moments_muB": {"cell": 1.0}, "gap_eV": {"r²SCAN+rVV10": 0.14, "HSE06-D3(BJ)": 0.17}, "band_edges_from_the_vacuum_eV": {"r²SCAN+rVV10": {"highest_filled": -4.92, "lowest_empty": -4.78}, "HSE06-D3(BJ)": {"highest_filled": -4.8, "lowest_empty": -4.63}}, "dipole_e_Å": -0.52, "positions_Å": "Si38 5.76 5.78 22.04; Si42 5.76 9.60 22.04; P58 5.79 7.69 20.64; Si74 3.92 7.69 19.19; Si75 7.65 7.69 19.19"}, {"state": "P in the fourth atomic layer (under a dimer row)", "formula": "Si₂₂₃PH₃₂", "forms_relaxed_by_dft": 2, "bonded_neighbours_Å": {"P59": "Si76 2.31, Si75 2.31, Si43 2.33, Si39 2.33"}, "loewdin_charges_e": {"P59": 0.0, "mean of all atoms": 0.04}, "moments_muB": {"cell": 1.0, "Si11": 0.15, "Si3": 0.14, "Si16": 0.13, "Si8": 0.13}, "gap_eV": {"r²SCAN+rVV10": 0.2, "HSE06-D3(BJ)": 0.31}, "band_edges_from_the_vacuum_eV": {"r²SCAN+rVV10": {"highest_filled": -4.94, "lowest_empty": -4.74}, "HSE06-D3(BJ)": {"highest_filled": -4.87, "lowest_empty": -4.56}}, "dipole_e_Å": -0.47, "positions_Å": "Si39 9.61 5.77 21.78; Si43 9.61 9.60 21.77; P59 9.62 7.69 20.44; Si75 7.67 7.69 19.20; Si76 11.58 7.69 19.21"}, {"state": "P in the sixth atomic layer", "formula": "Si₂₂₃PH₃₂", "forms_relaxed_by_dft": 2, "bonded_neighbours_Å": {"P87": "Si102 2.33, Si75 2.34, Si71 2.35, Si103 2.35"}, "loewdin_charges_e": {"P87": 0.03, "mean of all atoms": 0.04}, "moments_muB": {"cell": 1.0}, "gap_eV": {"r²SCAN+rVV10": 0.15, "HSE06-D3(BJ)": 0.19}, "band_edges_from_the_vacuum_eV": {"r²SCAN+rVV10": {"highest_filled": -4.92, "lowest_empty": -4.77}, "HSE06-D3(BJ)": {"highest_filled": -4.81, "lowest_empty": -4.62}}, "dipole_e_Å": -0.7, "positions_Å": "Si71 7.62 3.85 19.19; Si75 7.66 7.68 19.19; P87 7.65 5.77 17.83; Si102 5.77 5.76 16.45; Si103 9.60 5.77 16.52"}, {"state": "P in the ninth atomic layer", "formula": "Si₂₂₃PH₃₂", "forms_relaxed_by_dft": 2, "bonded_neighbours_Å": {"P139": "Si122 2.34, Si151 2.34, Si155 2.34, Si123 2.35"}, "loewdin_charges_e": {"P139": 0.03, "mean of all atoms": 0.04}, "moments_muB": {"cell": 1.0}, "gap_eV": {"r²SCAN+rVV10": 0.15, "HSE06-D3(BJ)": 0.18}, "band_edges_from_the_vacuum_eV": {"r²SCAN+rVV10": {"highest_filled": -4.92, "lowest_empty": -4.77}, "HSE06-D3(BJ)": {"highest_filled": -4.8, "lowest_empty": -4.62}}, "dipole_e_Å": -1.02, "positions_Å": "Si122 5.77 7.69 15.09; Si123 9.60 7.69 15.14; P139 7.69 7.69 13.75; Si151 7.70 5.77 12.41; Si155 7.70 9.60 12.41"}]}, "notes_on_the_results": {"doubts": ["In the deep reference the dopant's carrier lies mostly on atoms of the surface. So that is no neutral dopant in the bulk, and each value depends on the reference's depth, through the two charges' attraction."]}, "run_times": ["a run of our DFT code that needed more memory, 17 runs (256 atoms): 320 to 3,028 s each on 16 vCPUs (AMD EPYC, Intel Xeon).", "r²SCAN+rVV10 relaxation in our DFT code, with the learned potential PET-MAD choosing the steps, 17 runs (256 atoms): 241 to 2,622 s each on 32 vCPUs (AMD EPYC, Intel Xeon).", "r²SCAN+rVV10 single point in our DFT code, with a search for lower electronic states, 18 runs (256 atoms): 280 to 885 s each on 16 vCPUs (AMD EPYC).", "r²SCAN+rVV10 relaxation in our DFT code, with the learned potential PET-MAD choosing the steps (256 atoms): 481 s on 16 vCPUs (AMD EPYC).", "rev-vdW-DF2 single point in our DFT code, with a search for lower electronic states, 8 runs (256 atoms): 180 to 454 s each on 16 vCPUs (AMD EPYC).", "RPBE single point in our DFT code, with a search for lower electronic states, 8 runs (256 atoms): 140 to 356 s each on 16 vCPUs (AMD EPYC).", "HSE06-D3(BJ) single point in our DFT code, with a search for lower electronic states, 2 runs (256 atoms): 34 to 37 s each on one H100.", "HSE06-D3(BJ) single point in our DFT code, with a search for lower electronic states, 6 runs (256 atoms): 36 to 40 s each on one H200."]}